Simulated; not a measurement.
{"formula": "Ba3SrPtBi2", "space_group": "Immm", "property": "refractive index and optical absorption", "method": {"name": "r²SCAN+rVV10 by independent particles, moved to HSE06's gap, without excitons, local fields, phonons or spin–orbit coupling", "program": "dft", "known_error": "In our test on PbTe, whose gap spin–orbit coupling nearly closes, this method falsely made it a solar cell of 28% efficiency."}, "notes": ["If p, d or f levels of Pt and Bi form a band edge, spin–orbit coupling mixes them, which can brighten a weak or forbidden transition, though not one that parity forbids, and can shrink the spread between polarisations.", "The onsets share the error of HSE06's gap. In our tests on nine compounds of Pd, Pt or Ir without moments, none an oxide, fluoride or chloride, HSE06 missed the measured gap by 0.3 eV on average, either way.", "Coordinates of k are in the reciprocal axes of the conventional cell.", "The remaining notes are on the crystal's structure and ground state.", "The ground state's two gaps alone don't show whether spin–orbit coupling has inverted the bands.", "Without spin–orbit coupling, the gap in r²SCAN+rVV10 of a compound of Pb, Bi or Po can be far wider than the real one, as it is in PbTe and Bi₂Te₃.", "With spin–orbit coupling a gap in r²SCAN+rVV10 is usually too narrow, unless the bands are inverted, so it needn't be nearer the real one than the gap without."], "caution": "Some of these results are doubtful; see the notes after them.", "structure": {"cell": {"a": 5.636, "b": 5.694, "c": 18.309}, "sites": [["Ba", "2a", 0, 0, 0], ["Ba", "4j", 0.5, 0, 0.3232], ["Sr", "2c", 0.5, 0.5, 0], ["Pt", "2d", 0.5, 0, 0.5], ["Bi", "4j", 0.5, 0, 0.1319]], "relaxed_in": "r²SCAN+rVV10", "starting_structure": "a calculated one from the Alexandria database"}, "values": {"refractive_index_at_long_wavelengths": 3.52, "electronic_permittivity": 12.4, "refractive_index_at_589_nm": 3.63, "refractive_index_at_589_nm_by_polarisation": {"along a": 4.11, "along b": 3.95, "along c": 2.87}, "birefringence_at_long_wavelengths": 0.377, "birefringence_at_589_nm": 1.237, "abbe_number": null, "onset_of_direct_absorption_at_1_per_μm_eV": 1.08, "onset_above_band_gap_eV": 0.31, "onset_of_direct_absorption_at_10_per_μm_eV": 1.35, "direct_absorption_at_589_nm_per_μm": 37, "efficiency_of_an_ideal_solar_cell_0.5_μm_thick_by_direct_absorption_percent": 19.6}, "ground_state": {"method": "r²SCAN+rVV10", "program": "dft", "energy_above_hull_meV_per_atom": 103, "magnetic_order": "none"}, "notes_on_the_results": {"notes": ["Spin–orbit coupling takes much of HSE06's gap, so this spectrum, which lacks it, may be far from the real one.", "Every transition is moved up by 0.20 eV, which makes the least direct gap 1.07 eV, as in HSE06. The band gap in HSE06 is 0.77 eV, and without phonons nothing is absorbed between the two.", "The transition across r²SCAN+rVV10's least direct gap, at the zone-boundary point k = (0.5, 0.5, 0.5), is weak: its Kane energy 2|p|²/m is 0.76 eV, as a mean over polarisations (0.00 along a, 0.00 along b and 2.3 along c). The first transition at that point whose mean Kane energy is 1 eV or more lies 1.21 eV higher.", "Some polarisation reaches 1 per μm at 1.07 eV, and at 1.24 eV all of them do, a spread of 0.17 eV. By axis, it is first reached at 1.24 eV along a, 1.14 eV along b and 1.07 eV along c.", "Up to 8 eV, the mean ε₂, smoothed by 0.1 eV, has a peak of 15 at 2.3 eV.", "Light of 589 nm lies above the direct gap, so the index there is the real part of a complex one, which we haven't tested and which can change fast with the wavelength. The mean index doesn't rise from 656 nm to 486, where it is 4.14 and 3.28, so it has no Abbe number.", "Sunlight (AM1.5G) offers 56.6 mA/cm² above the band gap of 0.77 eV, of which a film 500 nm thick on a mirror, with no reflection at its front, absorbs 44.5 by direct transitions. With only the radiative loss of a perfect absorber with that gap, a film's efficiency would be 19.6%.", "Spin–orbit coupling, which is left out, narrows the least direct gap by 0.30 eV, and may move the onsets by as much. A solar cell's efficiency could be far from this one.", "Spin–orbit coupling may invert these bands, which would make this spectrum's edge false."]}, "run_times": {"this_property": ["HSE06 single point with band energies (7 atoms, 64 k-points, bands at 5 k-points): 34 s on 16 vCPUs (Intel Xeon).", "r²SCAN+rVV10 single point with independent-particle optics (7 atoms, 144 k-points, 119 bands, k·p interpolation between the k-points): 61 s on 4 vCPUs (Intel Xeon).", "r²SCAN+rVV10 single point with independent-particle optics (7 atoms, 144 k-points, 1 k-point for the optics, 39 empty bands): 40 s on 4 vCPUs (Intel Xeon).", "Together these used 16 vCPU-minutes."]}}